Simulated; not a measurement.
{"formula": "Pt2HfGa", "space_group": "Fm-3m", "property": "plasma frequency and Fermi velocity", "method": {"name": "r²SCAN", "program": "The DFT code and BoltzTraP2 26.3.1", "known_error": "In our tests on 28 metals, its plasma frequencies missed the measured ones by 13% in the median and were mostly too high, most of all in the magnets Fe and FeSn, at 1.7 and 2.6 times the measured."}, "notes": ["BoltzTraP2 interpolated the bands from 120 irreducible k-points. The sums over the Fermi surface are at 300 K, without spin–orbit coupling. The plasma frequency is Drude's, unscreened. All electrons are taken to have one mean free path λ, which isn't calculated. Correlations that make electrons heavier are left out."], "values": {"plasma_frequency_eV": 6.22, "rms_fermi_velocity_1e5_m_per_s": 7.2, "resistivity_times_mean_free_path_1e-16_ohm_m2": 9.37}, "structure": {"cell": {"a": 6.425}, "sites": [["Pt", "8c", 0.25, 0.25, 0.25], ["Hf", "4a", 0, 0, 0], ["Ga", "4b", 0.5, 0.5, 0.5]], "relaxed_in": "r²SCAN", "starting_structure": "a guess, made by putting other elements into a known structure and scaling its cell"}, "ground_state": {"method": "r²SCAN", "program": "dft", "energy_above_hull_meV_per_atom": 174, "magnetic_order": "none"}, "notes_on_the_results": {"notes": ["On their own k-mesh, these sums have 0.47 states per eV and atom at the Fermi level.", "The remaining notes are on the crystal's structure and ground state.", "The crystal lies 174 meV per atom above another structure of this formula, one from Alexandria in space group P6_3/mmc."]}, "run_times": {"this_property": ["r²SCAN single point with band energies, 3 runs (4 atoms, 9×9×9 k-mesh): from 6 s (bands at 47 k-points) to 22 s (bands at 320 k-points) on 4 vCPUs, summing to 35 s.", "BoltzTraP2, band interpolation and Boltzmann transport, 2 runs (4 atoms, 4 bands): 9 s (47 irreducible k-points) and 9 s (120 irreducible k-points) on 4 vCPUs (AMD EPYC).", "Together these used 3.5 vCPU-minutes."]}}